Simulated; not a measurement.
{"material": "monolayer MoSe₂ on NbSe₂", "family": "contacts to monolayer semiconductors", "design": {"channel": "MoSe2", "contact": "NbSe2", "face": null}, "system": "monolayer MoSe₂ on NbSe₂", "channel": "MoSe₂", "contact": "NbSe₂", "contact_structure": "2H", "contact_face": "(0001)", "method": "One unstrained sheet on a slab of the contact, relaxed in r²SCAN+rVV10 by our DFT code, with 0.1 eV of Gaussian smearing, from a structure that the learned potential PET-MAD had chosen and relaxed. The free sheet's HSE06 band edges, with spin–orbit shifts from r²SCAN in VASP, are placed by the electrostatic potential at the sheet's innermost atoms. The values are the cells' weighted mean.", "check_against_measurements": {"summary": "Against published spectra of 18 monolayers on clean conductors (such as those of Bruix et al.), hole barriers were 0.20 eV off (root mean square, and 0.64 at worst), and the change from one channel to another 0.13 eV off, while three monolayer transistors' electron barriers (Xing et al. and Liu et al.) were 0.16 to 0.63 eV under the calculated ones. The change from one contact to another is much less sure: in those spectra it was 0.23 eV off, no better than predicting no change (0.20), and in devices, mostly of thicker flakes that were calculated as one sheet, it was 0.34 eV off against 0.42, a gain that rests on one laboratory's series, with only 5 of 14 large calculated changes measured at half their size or more. One more measured contact gave no result, as its relaxation didn't settle. A later comparison, with one spectrum each of MoSSe, WSSe, PtTe₂, phosphorene, arsenene and PbI₂ (such as that of Sakano et al.), was worse: their hole barriers were 0.38 eV off (0.73 for phosphorene), and a change of channel 0.41 eV, against 0.73 for predicting none. Beyond those, only the dichalcogenides of Mo and W, PtSe₂, InSe and GaSe were compared. The other properties, the metallic compounds and most of the other contacts weren't.", "properties": {"electron barrier": {"bar": "missed, with an error of 0.23 eV in a change of contact in spectra, against 0.20 for predicting no change, though it met the bar in devices and, over all the spectra, for a change of channel", "least_change_taken_as_resolved": "0.45 eV"}, "hole barrier": {"bar": "missed, with an error of 0.23 eV in a change of contact in spectra, against 0.20 for predicting no change, though it met the bar in devices and, over all the spectra, for a change of channel", "least_change_taken_as_resolved": "0.45 eV"}}, "failed": {"a barrier's change between two contacts, against spectra": "an error in a change of 0.23 eV, against a bar of 0.40 and 0.20 for predicting no change, though it beat that against devices"}}, "limits": "This is an ideal, clean and static contact to an undoped sheet, unlike a metal that is evaporated straight onto one. The free sheet's edges are moved rigidly, which leaves out the contact's screening of the gap and the mixing of their states. Barriers read from transistors can be far lower. Only pure Fe, Co and Ni have spin, and no charge density wave is looked for. The sheet can shift one thin slab's work function by up to about 0.3 eV.", "definitions": "The electron barrier is the sheet's conduction edge less the Fermi level, and the hole barrier the Fermi level less its valence edge. The spacing is between the two facing planes of atoms. The work of separation parts the two without letting either relax.", "free_sheet": {"structure": "2H", "lattice_A": [3.304, 3.304], "ionisation_energy_eV": 5.622, "electron_affinity_eV": 3.817}, "values": {"electron_barrier_eV": 1.645, "hole_barrier_eV": 0.16, "work_function_of_slab_underside_eV": 5.806, "vacuum_level_change_on_adding_sheet_eV": -0.337, "rigid_work_of_separation_J_per_m2": 0.309, "spacing_between_outer_planes_A": 3.401}, "cells": [{"contact_thickness": "2 layers", "contact_strains": [0.002, 0.002], "area_A2": 198.49, "weight": 1, "values": {"electron_barrier_eV": 1.645, "hole_barrier_eV": 0.16, "work_function_of_slab_underside_eV": 5.806, "vacuum_level_change_on_adding_sheet_eV": -0.337, "rigid_work_of_separation_J_per_m2": 0.309, "spacing_between_outer_planes_A": 3.401}, "largest_force_eV_per_A": 0.033, "structure_from_learned_potential": {"cell_A": [[-4.955, 14.305, 0.0], [-9.911, -11.444, 0.0], [0.0, 0.0, 30.466]], "symbols": ["Mo", "Se", "Se", "Mo", "Se", "Se", "Mo", "Se", "Se", "Mo", "Se", "Se", "Mo", "Se", "Se", "Mo", "Se", "Se", "Mo", "Se", "Se", "Mo", "Se", "Se", "Mo", "Se", "Se", "Mo", "Se", "Se", "Mo", "Se", "Se", "Mo", "Se", "Se", "Mo", "Se", "Se", "Mo", "Se", "Se", "Mo", "Se", "Se", "Mo", "Se", "Se", "Mo", "Se", "Se", "Mo", "Se", "Se", "Mo", "Se", "Se", "Mo", "Se", "Se", "Mo", "Se", "Se", "Se", "Se", "Se", "Se", "Se", "Se", "Se", "Se", "Se", "Se", "Se", "Se", "Se", "Se", "Se", "Se", "Se", "Se", "Se", "Nb", "Nb", "Nb", "Nb", "Nb", "Nb", "Nb", "Nb", "Nb", "Nb", "Nb", "Nb", "Nb", "Nb", "Nb", "Nb", "Nb", "Nb", "Nb", "Se", "Se", "Se", "Se", "Se", "Se", "Se", "Se", "Se", "Se", "Se", "Se", "Se", "Se", "Se", "Se", "Se", "Se", "Se", "Se", "Se", "Se", "Se", "Se", "Se", "Se", "Se", "Se", "Se", "Se", "Se", "Se", "Se", "Se", "Se", "Se", "Se", "Se", "Nb", "Nb", "Nb", "Nb", "Nb", "Nb", "Nb", "Nb", "Nb", "Nb", "Nb", "Nb", "Nb", "Nb", "Nb", "Nb", "Nb", "Nb", "Nb", "Se", "Se", "Se", "Se", "Se", "Se", "Se", "Se", "Se", "Se", "Se", "Se", "Se", "Se", "Se", "Se", "Se", "Se", "Se"], "positions_A": [[-18.103, -6.218, 21.809], [-18.099, -4.312, 23.463], [-18.095, -4.31, 20.15], [-19.75, -3.359, 21.806], [-19.752, -1.454, 23.464], [-19.754, -1.452, 20.148], [-21.402, -0.497, 21.808], [-21.404, 1.409, 23.465], [-21.404, 1.41, 20.148], [-23.056, 2.36, 21.807], [-23.053, 4.268, 23.463], [-23.052, 4.264, 20.15], [-16.447, -3.358, 21.807], [-16.448, -1.453, 23.464], [-16.446, -1.453, 20.148], [-18.101, -0.502, 21.807], [-18.1, 1.409, 23.46], [-18.1, 1.411, 20.164], [-19.756, 2.366, 21.808], [-19.752, 4.271, 23.463], [-19.747, 4.274, 20.149], [-21.404, 5.223, 21.806], [-21.405, 7.13, 23.462], [-21.411, 7.136, 20.154], [-14.798, -0.499, 21.808], [-14.795, 1.408, 23.463], [-14.794, 1.404, 20.149], [-16.445, 2.364, 21.808], [-16.446, 4.27, 23.464], [-16.444, 4.27, 20.149], [-18.099, 5.223, 21.807], [-18.1, 7.13, 23.463], [-18.1, 7.125, 20.148], [-19.751, 8.082, 21.807], [-19.749, 9.991, 23.461], [-19.743, 9.991, 20.157], [-13.146, 2.364, 21.806], [-13.146, 4.269, 23.463], [-13.148, 4.272, 20.148], [-14.797, 5.224, 21.807], [-14.797, 7.133, 23.461], [-14.797, 7.138, 20.154], [-16.451, 8.086, 21.806], [-16.447, 9.991, 23.462], [-16.446, 9.992, 20.146], [-18.096, 10.948, 21.807], [-18.1, 12.853, 23.464], [-18.102, 12.858, 20.148], [-9.836, 2.365, 21.809], [-9.84, 4.27, 23.466], [-9.838, 4.27, 20.148], [-11.493, 5.218, 21.809], [-11.492, 7.129, 23.461], [-11.491, 7.122, 20.158], [-13.144, 8.086, 21.808], [-13.143, 9.992, 23.463], [-13.135, 9.994, 20.151], [-14.797, 10.943, 21.806], [-14.798, 12.851, 23.461], [-14.801, 12.85, 20.155], [-16.451, 13.807, 21.808], [-16.447, 15.716, 23.461], [-16.44, 15.721, 20.157], [-9.654, -7.997, 16.685], [-6.529, -6.468, 16.678], [-9.406, -4.524, 16.689], [-12.262, -2.57, 16.694], [-6.265, -3.022, 16.69], [-9.128, -1.049, 16.68], [-12.012, 0.892, 16.68], [-3.136, -1.511, 16.662], [-6.007, 0.444, 16.69], [-8.881, 2.405, 16.69], [-11.744, 4.366, 16.692], [-0.008, -0.002, 16.691], [-2.885, 1.951, 16.688], [-5.737, 3.908, 16.683], [-8.611, 5.863, 16.691], [-2.612, 5.423, 16.692], [-5.498, 7.376, 16.676], [-8.353, 9.332, 16.69], [-5.223, 10.84, 16.688], [-8.533, -6.326, 15.026], [-5.392, -4.822, 15.02], [-8.263, -2.863, 15.03], [-11.137, -0.915, 15.026], [-5.148, -1.363, 15.02], [-7.994, 0.603, 15.022], [-10.876, 2.565, 15.028], [-1.996, 0.156, 15.02], [-4.879, 2.106, 15.022], [-7.748, 4.054, 15.029], [-10.604, 6.019, 15.029], [-8.789, -9.799, 15.024], [-1.746, 3.608, 15.032], [-4.605, 5.569, 15.026], [-7.494, 7.529, 15.021], [-11.397, -4.37, 15.023], [-4.35, 9.033, 15.029], [-7.218, 10.982, 15.019], [-14.004, 1.051, 15.023], [-9.659, -7.988, 13.369], [-6.529, -6.482, 13.369], [-9.396, -4.52, 13.368], [-12.267, -2.565, 13.364], [-6.271, -3.019, 13.363], [-9.134, -1.058, 13.369], [-12.002, 0.898, 13.369], [-3.137, -1.51, 13.368], [-6.004, 0.447, 13.36], [-8.878, 2.405, 13.367], [-11.742, 4.366, 13.368], [-0.005, -0.006, 13.36], [-2.877, 1.957, 13.366], [-5.746, 3.914, 13.368], [-8.614, 5.863, 13.366], [-2.613, 5.413, 13.366], [-5.485, 7.375, 13.37], [-8.353, 9.332, 13.358], [-5.22, 10.835, 13.365], [-10.52, -6.174, 10.322], [-7.39, -4.668, 10.322], [-10.259, -2.71, 10.322], [-13.128, -0.753, 10.322], [-7.129, -1.205, 10.322], [-9.998, 0.753, 10.322], [-12.867, 2.71, 10.322], [-3.999, 0.301, 10.322], [-6.868, 2.259, 10.322], [-9.737, 4.216, 10.322], [-7.651, -8.131, 10.322], [-0.869, 1.807, 10.322], [-3.738, 3.764, 10.322], [-6.607, 5.722, 10.322], [-9.476, 7.68, 10.322], [-3.478, 7.228, 10.322], [-6.346, 9.186, 10.322], [-4.26, -3.162, 10.322], [-6.086, 12.649, 10.322], [-8.52, -6.324, 8.669], [-5.39, -4.819, 8.669], [-8.259, -2.861, 8.669], [-11.128, -0.904, 8.669], [-5.129, -1.355, 8.669], [-7.998, 0.602, 8.669], [-10.867, 2.56, 8.669], [-2.0, 0.151, 8.669], [-4.869, 2.108, 8.669], [-7.738, 4.066, 8.669], [-10.606, 6.023, 8.669], [-8.781, -9.788, 8.669], [-1.739, 3.614, 8.669], [-4.608, 5.572, 8.669], [-7.477, 7.529, 8.669], [-11.389, -4.367, 8.669], [-4.347, 9.035, 8.669], [-7.216, 10.992, 8.669], [-13.997, 1.054, 8.669], [-10.52, -6.174, 7.0], [-7.39, -4.668, 7.0], [-10.259, -2.71, 7.0], [-13.128, -0.753, 7.0], [-7.129, -1.205, 7.0], [-9.998, 0.753, 7.0], [-12.867, 2.71, 7.0], [-3.999, 0.301, 7.0], [-6.868, 2.259, 7.0], [-9.737, 4.216, 7.0], [-7.651, -8.131, 7.0], [-0.869, 1.807, 7.0], [-3.738, 3.764, 7.0], [-6.607, 5.722, 7.0], [-9.476, 7.68, 7.0], [-3.478, 7.228, 7.0], [-6.346, 9.186, 7.0], [-4.26, -3.162, 7.0], [-6.086, 12.649, 7.0]]}, "structure_after_dft": {"cell_A": [[-4.955, 14.305, 0.0], [-9.911, -11.444, 0.0], [0.0, 0.0, 30.466]], "symbols": ["Mo", "Se", "Se", "Mo", "Se", "Se", "Mo", "Se", "Se", "Mo", "Se", "Se", "Mo", "Se", "Se", "Mo", "Se", "Se", "Mo", "Se", "Se", "Mo", "Se", "Se", "Mo", "Se", "Se", "Mo", "Se", "Se", "Mo", "Se", "Se", "Mo", "Se", "Se", "Mo", "Se", "Se", "Mo", "Se", "Se", "Mo", "Se", "Se", "Mo", "Se", "Se", "Mo", "Se", "Se", "Mo", "Se", "Se", "Mo", "Se", "Se", "Mo", "Se", "Se", "Mo", "Se", "Se", "Se", "Se", "Se", "Se", "Se", "Se", "Se", "Se", "Se", "Se", "Se", "Se", "Se", "Se", "Se", "Se", "Se", "Se", "Se", "Nb", "Nb", "Nb", "Nb", "Nb", "Nb", "Nb", "Nb", "Nb", "Nb", "Nb", "Nb", "Nb", "Nb", "Nb", "Nb", "Nb", "Nb", "Nb", "Se", "Se", "Se", "Se", "Se", "Se", "Se", "Se", "Se", "Se", "Se", "Se", "Se", "Se", "Se", "Se", "Se", "Se", "Se", "Se", "Se", "Se", "Se", "Se", "Se", "Se", "Se", "Se", "Se", "Se", "Se", "Se", "Se", "Se", "Se", "Se", "Se", "Se", "Nb", "Nb", "Nb", "Nb", "Nb", "Nb", "Nb", "Nb", "Nb", "Nb", "Nb", "Nb", "Nb", "Nb", "Nb", "Nb", "Nb", "Nb", "Nb", "Se", "Se", "Se", "Se", "Se", "Se", "Se", "Se", "Se", "Se", "Se", "Se", "Se", "Se", "Se", "Se", "Se", "Se", "Se"], "positions_A": [[-18.105, -6.213, 21.765], [-18.099, -4.307, 23.422], [-18.095, -4.306, 20.104], [-19.75, -3.358, 21.761], [-19.751, -1.45, 23.419], [-19.756, -1.45, 20.1], [-21.401, -0.493, 21.762], [-21.402, 1.412, 23.42], [-21.407, 1.413, 20.1], [-23.057, 2.36, 21.764], [-23.05, 4.268, 23.422], [-23.051, 4.264, 20.105], [-16.445, -3.357, 21.764], [-16.45, -1.45, 23.42], [-16.447, -1.454, 20.101], [-18.101, -0.5, 21.76], [-18.1, 1.411, 23.416], [-18.101, 1.412, 20.115], [-19.754, 2.368, 21.76], [-19.75, 4.273, 23.419], [-19.746, 4.278, 20.102], [-21.402, 5.225, 21.761], [-21.408, 7.132, 23.422], [-21.414, 7.138, 20.113], [-14.798, -0.499, 21.763], [-14.796, 1.409, 23.419], [-14.794, 1.403, 20.102], [-16.444, 2.364, 21.76], [-16.445, 4.269, 23.42], [-16.441, 4.272, 20.102], [-18.095, 5.223, 21.763], [-18.101, 7.128, 23.424], [-18.103, 7.126, 20.106], [-19.752, 8.081, 21.767], [-19.747, 9.993, 23.422], [-19.74, 9.99, 20.122], [-13.145, 2.366, 21.761], [-13.147, 4.27, 23.422], [-13.15, 4.273, 20.103], [-14.796, 5.229, 21.764], [-14.797, 7.137, 23.422], [-14.799, 7.145, 20.118], [-16.454, 8.089, 21.766], [-16.446, 9.994, 23.424], [-16.447, 9.993, 20.101], [-18.092, 10.952, 21.766], [-18.102, 12.858, 23.424], [-18.102, 12.86, 20.104], [-9.831, 2.367, 21.765], [-9.839, 4.272, 23.424], [-9.838, 4.271, 20.1], [-11.493, 5.216, 21.765], [-11.489, 7.129, 23.421], [-11.493, 7.121, 20.117], [-13.14, 8.089, 21.767], [-13.139, 9.995, 23.423], [-13.135, 9.995, 20.106], [-14.794, 10.941, 21.764], [-14.799, 12.852, 23.422], [-14.806, 12.848, 20.117], [-16.452, 13.812, 21.767], [-16.445, 15.721, 23.421], [-16.438, 15.724, 20.117], [-9.638, -7.997, 16.756], [-6.531, -6.447, 16.71], [-9.386, -4.51, 16.668], [-12.266, -2.556, 16.68], [-6.257, -3.033, 16.72], [-9.124, -1.038, 16.742], [-12.011, 0.88, 16.716], [-3.127, -1.508, 16.628], [-6.005, 0.462, 16.729], [-8.859, 2.419, 16.684], [-11.735, 4.347, 16.692], [0.016, 0.002, 16.721], [-2.894, 1.971, 16.712], [-5.707, 3.918, 16.712], [-8.624, 5.875, 16.677], [-2.605, 5.406, 16.686], [-5.493, 7.375, 16.749], [-8.357, 9.325, 16.723], [-5.195, 10.853, 16.717], [-8.537, -6.386, 15.048], [-5.378, -4.832, 15.04], [-8.236, -2.76, 15.049], [-11.092, -0.888, 15.046], [-5.22, -1.343, 15.047], [-7.987, 0.541, 15.043], [-10.867, 2.5, 15.048], [-1.947, 0.219, 15.048], [-4.903, 2.103, 15.042], [-7.687, 4.085, 15.047], [-10.676, 6.044, 15.05], [-8.826, -9.746, 15.042], [-1.655, 3.561, 15.052], [-4.63, 5.621, 15.048], [-7.417, 7.566, 15.043], [-11.406, -4.376, 15.035], [-4.434, 8.988, 15.05], [-7.175, 10.907, 15.046], [-13.985, 1.076, 15.044], [-9.645, -7.985, 13.338], [-6.534, -6.46, 13.375], [-9.372, -4.51, 13.424], [-12.271, -2.546, 13.414], [-6.26, -3.027, 13.38], [-9.132, -1.046, 13.347], [-12.004, 0.886, 13.37], [-3.129, -1.506, 13.445], [-6.0, 0.461, 13.366], [-8.856, 2.417, 13.411], [-11.735, 4.346, 13.408], [0.012, -0.003, 13.375], [-2.885, 1.97, 13.39], [-5.715, 3.925, 13.377], [-8.625, 5.878, 13.421], [-2.612, 5.394, 13.409], [-5.482, 7.374, 13.338], [-8.357, 9.328, 13.371], [-5.197, 10.848, 13.386], [-10.52, -6.174, 10.351], [-7.39, -4.668, 10.351], [-10.259, -2.71, 10.351], [-13.128, -0.753, 10.351], [-7.129, -1.205, 10.351], [-9.998, 0.753, 10.351], [-12.867, 2.71, 10.351], [-3.999, 0.301, 10.351], [-6.868, 2.259, 10.351], [-9.737, 4.216, 10.351], [-7.651, -8.131, 10.351], [-0.869, 1.807, 10.351], [-3.738, 3.764, 10.351], [-6.607, 5.722, 10.351], [-9.476, 7.68, 10.351], [-3.478, 7.228, 10.351], [-6.346, 9.186, 10.351], [-4.26, -3.162, 10.351], [-6.086, 12.649, 10.351], [-8.52, -6.324, 8.7], [-5.39, -4.819, 8.7], [-8.259, -2.861, 8.7], [-11.128, -0.904, 8.7], [-5.129, -1.355, 8.7], [-7.998, 0.602, 8.7], [-10.867, 2.56, 8.7], [-2.0, 0.151, 8.7], [-4.869, 2.108, 8.7], [-7.738, 4.066, 8.7], [-10.606, 6.023, 8.7], [-8.781, -9.788, 8.7], [-1.739, 3.614, 8.7], [-4.608, 5.572, 8.7], [-7.477, 7.529, 8.7], [-11.389, -4.367, 8.7], [-4.347, 9.035, 8.7], [-7.216, 10.992, 8.7], [-13.997, 1.054, 8.7], [-10.52, -6.174, 7.029], [-7.39, -4.668, 7.029], [-10.259, -2.71, 7.029], [-13.128, -0.753, 7.029], [-7.129, -1.205, 7.029], [-9.998, 0.753, 7.029], [-12.867, 2.71, 7.029], [-3.999, 0.301, 7.029], [-6.868, 2.259, 7.029], [-9.737, 4.216, 7.029], [-7.651, -8.131, 7.029], [-0.869, 1.807, 7.029], [-3.738, 3.764, 7.029], [-6.607, 5.722, 7.029], [-9.476, 7.68, 7.029], [-3.478, 7.228, 7.029], [-6.346, 9.186, 7.029], [-4.26, -3.162, 7.029], [-6.086, 12.649, 7.029]]}}], "notes_on_the_results": {"notes": ["the contact's top layer has distorted, by up to 0.10 Å, as in a charge density wave that fits this cell or by the sheet's pull, while the slab's bottom was held flat, so the barriers and the step in the vacuum level include any change that this makes in the contact"]}, "run_times": ["starting structure from the learned potential PET-MAD (177 atoms): 38 s on 16 vCPUs (Intel Xeon).", "r²SCAN+rVV10 relaxation in our DFT code, 2 runs (177 atoms): 4,214 to 5,582 s each on 60 vCPUs (AMD EPYC).", "r²SCAN+rVV10 single point in our DFT code (177 atoms): 360 s on 60 vCPUs (AMD EPYC).", "r²SCAN+rVV10 single points on the whole and its two parts in our DFT code (177 atoms): 706 s on 60 vCPUs (AMD EPYC)."]}